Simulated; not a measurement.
{"formula": "LuFeBr", "space_group": "P-3m1", "property": "band gap", "method": {"name": "HSE06, without phonons or spin–orbit coupling", "program": "dft", "known_error": "In our tests HSE06 left no gap in two magnets that are measured to have one of about 1 eV or more."}, "notes": ["The calculation keeps the crystal's symmetry, so it could miss a gap that needs orbitals or charges to order, or atoms to pair.", "The remaining notes are on the crystal's structure and ground state.", "Without a U, r²SCAN+rVV10 can turn an insulating oxide or halide with moments into a metal.", "r²SCAN+rVV10 can give a metal moments that are too large, or that the real one lacks, and can choose the wrong order."], "caution": "Some of these results are doubtful; see the notes after them.", "values": {"band_gap_eV": 0.0}, "structure": {"cell": {"a": 3.793, "c": 10.781}, "sites": [["Lu", "2c", 0, 0, 0.1784], ["Fe", "2d", "1/3", "2/3", 0.005], ["Br", "2d", "1/3", "2/3", 0.6482]], "relaxed_in": "r²SCAN+rVV10", "starting_structure": "a calculated one from the Open Quantum Materials Database"}, "ground_state": {"method": "r²SCAN+rVV10", "program": "dft", "energy_above_hull_meV_per_atom": 42, "band_gap_eV": 0.0, "magnetic_order": "ferromagnetic", "kind_of_order_is_decided_in_this_method": false}, "notes_on_the_results": {"notes": ["Neither spin has a gap at the Fermi level in HSE06.", "HSE06's result is from a start with a U on the d or f orbitals (but none in the result), which ends 4 meV per atom below the usual start, with no atom moved.", "The moments change markedly in HSE06: one on Fe is 2.62 μB, against 1.61 μB in r²SCAN+rVV10.", "The remaining notes are on the crystal's structure and ground state.", "The magnetic order is undecided, since the lowest states are too close to rank with confidence."]}, "run_times": {"this_property": ["HSE06 single point with band energies, 2 runs (6 atoms, 144 k-points, bands at 6 k-points, spin-polarised): 32 to 59 s each on 16 vCPUs.", "PBEsol+U single point, 4 runs (6 atoms, 36 k-points, spin-polarised): 11 to 23 s each on 4 vCPUs (Intel Xeon), summing to 59 s.", "PBEsol+U search for the lowest filling of the orbitals (6 atoms, 36 k-points, spin-polarised, light settings): 44 s on 4 vCPUs (Intel Xeon).", "HSE06 single point (6 atoms, 144 k-points, spin-polarised): 28 s on 16 vCPUs (AMD EPYC).", "Together these used 39 vCPU-minutes."]}}